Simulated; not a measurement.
{"material": "amorphous SiO₂/largely crystalline HfO₂ with an oxide layer of 50% Ga and 50% Ti", "family": "dipole layers between amorphous silica and largely crystalline hafnia", "design": {"dopant": "Ga", "codopant": "Ti", "share": 50}, "added_cations_1e14_per_cm2": {"Ga": 3.63, "Ti": 3.63}, "method": "Learned potentials made this structure. NEP89 quenched the two films, and PET-MAD relaxed them, and then, with every mass set to 25 u, melted the middle of the stack at 5000 K, held it at 3200 K for 4.5 ps, cooled it to 1400 K in 9 ps and then to 100 K, and relaxed it. r²SCAN at 500 eV (PAW, Γ point, dipole correction) then relaxed it for up to 12 steps, towards 0.12 eV/Å. Atoms tagged 0 stayed where the potentials put them, and those tagged 2 moved as one body. The undoped stacks' and crystalline oxides' values were calculated beforehand in the DFT code, with the same PAW files. A threshold shift is the vacuum step of a blank, which is the same stack with a layer of HfO₂, less this stack's.", "check_against_measurements": "This method missed its check: for six elements, differences between mean shifts were 0.32 V off, where 0.25 was allowed and predicting no change gives 0.44. That supports a large change's direction, and not its size. The other quantities are unchecked. No measured shift was compared for Ga. Measured with Ti alone, in other stacks: about +0.25 V for 1 nm of its oxide (Maeng et al., Applied Physics Letters 96, 082905, 2010).", "limits": "There is no silicon channel, gate metal or fixed charge, and the layer was put at the interface by hand. The potentials have no explicit long-range electrostatics. PET-MAD's energies favour large dipoles more than r²SCAN's do, so it probably exaggerates differences between layers. The slab's free faces can set its gap. The melt's height is fixed by an assumed volume for each oxide, which the added thickness mostly repeats.", "note": "This is one small glass. Its step scatters from glass to glass by 0.6 to 1.2 V, depending on the layer, so only the mean of many is a prediction. A state's shares are as the DFT code divides it among the atoms, and another division would give other shares.", "zero_of_the_shifts": "The blank only adds HfO₂ to HfO₂, which should shift nothing, yet its vacuum step lies 0.26 ± 0.05 V from that of the stack with no layer, for an unknown cause. So the zero of these shifts is unsure by about that much, and those from the blank were mostly more negative than the measured ones.", "threshold_shift_of_all_cells_V": {"mean": 0.102, "standard_error": 0.063, "cells": 127, "mean_from_the_stack_with_no_layer": 0.364}, "r2SCAN": {"vacuum_step_hafnia_less_silica_eV": -2.264, "slab_gap_eV": 2.847, "highest_filled_state_shares": {"Si": 0.01, "O": 0.95, "Hf": 0.01, "Ti": 0.0, "Ga": 0.03}, "lowest_empty_state_shares": {"Si": 0.0, "O": 0.19, "Hf": 0.03, "Ti": 0.78, "Ga": 0.0}, "threshold_shift_V": 0.412, "largest_force_left_eV_per_angstrom": 0.114, "dopants": {"Ga": {"effective_coordination_number": 3.92, "oxygen_bond_angstrom": 1.867, "share_of_its_oxygens_on_Si": 0.29, "share_of_its_oxygens_on_Hf": 0.71}, "Ti": {"effective_coordination_number": 4.4, "oxygen_bond_angstrom": 1.884, "share_of_its_oxygens_on_Si": 0.25, "share_of_its_oxygens_on_Hf": 0.69}}, "Si_O_Si_bridges": 40, "oxygens_on_one_Si": 16, "O_O_bonds": 0}, "structure_from_the_learned_potentials": {"cell_angstrom": [10.5, 10.5, 29.0], "elements": "Si Si Si O O O O O Si O O O O O O O O O Si O Si O O O Si O O O O O Si O Si O O Si Si O Si Si Si O O O Si O O O Si O O Si O Si Si O O O O O O O O Si O O O Si Si O Si Si Hf O O Hf Hf O Hf O O O O O O Hf O Hf O Hf Hf O O Hf Hf O O O O Hf O O Hf O O O O Hf Hf Hf O Hf O O O O O Hf O O O O O Hf O Hf Hf O Hf O O O Hf O Hf O O O O O Hf O O O O O O O Ti Ti Ga Ti Ga O O Ga Ga O O O O O O O O Ti", "tags": "1010001100100101101101001010101101011000111101100110110100011001010110001221222122211212222212121222111211211122111121211121212211112222212111211111111111111111111111", "positions_angstrom": [[5.721, 9.362, 10.819], [5.356, 6.507, 5.983], [5.573, 1.552, 9.316], [4.18, 5.397, 5.822], [1.628, 4.806, 5.75], [1.114, 8.47, 7.917], [5.128, 2.426, 10.608], [5.424, 6.581, 12.366], [8.049, 5.33, 6.195], [6.78, 2.412, 8.648], [0.417, 3.93, 16.475], [6.089, 2.103, 6.131], [2.906, 4.525, 8.046], [4.577, 4.106, 12.561], [0.042, 10.028, 6.118], [9.79, 1.607, 13.179], [3.985, 6.45, 15.271], [6.75, 5.894, 5.39], [2.828, 5.612, 9.287], [4.31, 9.608, 11.582], [1.043, 8.726, 6.325], [5.561, 8.072, 9.839], [2.514, 9.02, 5.766], [9.442, 9.755, 8.451], [0.864, 1.67, 9.533], [4.476, 9.098, 7.669], [1.402, 6.076, 15.17], [7.927, 3.803, 6.703], [6.604, 2.678, 12.984], [8.487, 1.21, 6.9], [0.255, 4.491, 10.42], [2.176, 0.789, 10.021], [0.017, 8.71, 9.075], [10.316, 4.104, 11.922], [3.513, 2.834, 6.109], [5.162, 2.667, 12.202], [10.14, 3.213, 13.256], [0.571, 7.324, 5.664], [4.574, 1.642, 6.482], [4.758, 7.742, 8.503], [4.255, 5.58, 12.01], [10.426, 0.975, 10.703], [6.091, 0.132, 9.878], [5.975, 7.591, 16.325], [0.358, 5.767, 6.103], [0.981, 3.234, 9.728], [0.774, 9.024, 10.464], [5.62, 6.753, 7.566], [9.351, 6.058, 8.629], [1.403, 5.631, 10.121], [9.321, 4.889, 9.742], [4.083, 9.208, 6.088], [3.934, 5.366, 10.448], [0.561, 5.521, 16.477], [9.804, 0.37, 7.322], [9.608, 7.425, 9.41], [4.896, 7.964, 5.364], [0.142, 5.61, 7.724], [4.504, 1.344, 8.087], [7.799, 1.425, 15.152], [2.888, 5.982, 12.886], [0.369, 1.413, 8.027], [4.37, 0.25, 5.664], [2.77, 5.658, 14.442], [9.456, 5.36, 5.368], [1.729, 10.298, 12.576], [3.315, 7.041, 8.669], [1.181, 10.455, 11.082], [4.598, 7.963, 15.555], [8.207, 6.273, 7.515], [3.06, 4.377, 6.423], [7.349, 2.369, 7.112], [6.477, 7.527, 18.37], [9.891, 5.125, 23.58], [6.394, 7.932, 23.635], [8.419, 9.927, 19.492], [1.144, 9.083, 23.204], [9.893, 10.375, 23.581], [8.142, 3.832, 23.209], [6.416, 4.83, 15.188], [1.143, 7.613, 21.814], [1.141, 5.089, 21.622], [2.892, 5.125, 23.576], [1.113, 3.24, 13.919], [1.159, 8.404, 17.799], [2.893, 1.249, 22.106], [8.896, 3.811, 14.177], [8.145, 9.082, 23.209], [6.39, 2.682, 23.636], [6.392, 1.246, 22.111], [1.142, 3.833, 23.204], [8.14, 2.362, 21.822], [8.363, 3.188, 18.396], [2.894, 6.499, 22.106], [7.965, 4.868, 19.348], [4.651, 10.338, 21.623], [6.584, 9.038, 19.763], [2.894, 7.935, 23.631], [4.648, 5.089, 21.624], [4.643, 3.833, 23.206], [5.918, 2.781, 16.379], [9.934, 1.056, 19.943], [9.869, 1.857, 17.981], [8.143, 7.612, 21.82], [8.193, 8.476, 17.873], [2.764, 8.97, 19.702], [8.142, 5.086, 21.626], [1.002, 9.938, 19.467], [2.83, 7.437, 18.335], [1.805, 2.572, 15.615], [4.645, 7.613, 21.818], [9.89, 1.247, 22.109], [9.968, 8.823, 20.052], [3.266, 3.026, 17.149], [9.696, 9.479, 15.105], [7.488, 5.82, 17.62], [8.142, 10.337, 21.626], [3.586, 10.311, 13.249], [6.392, 5.123, 23.583], [0.815, 3.164, 18.977], [3.423, 8.732, 16.393], [1.848, 0.842, 17.761], [1.141, 10.338, 21.622], [4.701, 4.369, 16.366], [9.896, 7.934, 23.632], [4.681, 10.005, 19.62], [4.646, 9.083, 23.207], [1.14, 2.362, 21.815], [9.886, 8.547, 16.809], [6.387, 6.196, 19.96], [6.186, 1.07, 19.988], [9.914, 5.488, 19.718], [6.394, 6.496, 22.11], [4.643, 2.364, 21.816], [9.892, 6.498, 22.108], [6.393, 10.373, 23.585], [2.894, 10.376, 23.574], [5.951, 3.76, 19.19], [2.891, 2.685, 23.63], [4.784, 0.531, 17.814], [6.408, 1.955, 18.177], [3.017, 1.002, 20.018], [9.893, 2.684, 23.633], [7.97, 0.817, 17.959], [10.062, 10.269, 17.929], [4.416, 5.678, 17.933], [10.478, 1.553, 15.965], [4.869, 8.809, 14.205], [4.549, 4.87, 19.671], [1.168, 4.867, 19.588], [7.468, 6.274, 15.72], [9.39, 0.732, 14.717], [3.291, 0.101, 16.769], [3.109, 3.821, 19.77], [3.22, 4.171, 14.972], [6.494, 7.809, 13.149], [2.598, 2.306, 18.775], [2.89, 0.81, 15.142], [2.805, 6.243, 19.989], [6.854, 9.081, 11.934], [1.496, 5.77, 17.848], [4.278, 1.557, 12.945], [9.76, 6.49, 16.464], [4.661, 8.256, 18.507], [7.778, 7.3, 14.295], [7.243, 3.115, 14.598]]}, "structure_after_r2SCAN": {"cell_angstrom": [10.5, 10.5, 29.0], "elements": "Si Si Si O O O O O Si O O O O O O O O O Si O Si O O O Si O O O O O Si O Si O O Si Si O Si Si Si O O O Si O O O Si O O Si O Si Si O O O O O O O O Si O O O Si Si O Si Si Hf O O Hf Hf O Hf O O O O O O Hf O Hf O Hf Hf O O Hf Hf O O O O Hf O O Hf O O O O Hf Hf Hf O Hf O O O O O Hf O O O O O Hf O Hf Hf O Hf O O O Hf O Hf O O O O O Hf O O O O O O O Ti Ti Ga Ti Ga O O Ga Ga O O O O O O O O Ti", "tags": "1010001100100101101101001010101101011000111101100110110100011001010110001221222122211212222212121222111211211122111121211121212211112222212111211111111111111111111111", "positions_angstrom": [[5.761, 9.357, 10.793], [5.356, 6.507, 5.983], [5.586, 1.531, 9.303], [4.18, 5.397, 5.822], [1.628, 4.806, 5.75], [1.114, 8.47, 7.917], [5.15, 2.383, 10.617], [5.483, 6.53, 12.353], [8.049, 5.33, 6.195], [6.78, 2.412, 8.648], [0.482, 3.929, 16.448], [6.089, 2.103, 6.131], [2.906, 4.525, 8.046], [4.595, 4.071, 12.552], [0.042, 10.028, 6.118], [9.823, 1.624, 13.17], [4.049, 6.437, 15.258], [6.75, 5.894, 5.39], [2.842, 5.608, 9.28], [4.36, 9.632, 11.571], [1.043, 8.726, 6.325], [5.553, 8.055, 9.847], [2.514, 9.02, 5.766], [9.442, 9.755, 8.451], [0.87, 1.67, 9.528], [4.476, 9.098, 7.669], [1.472, 6.075, 15.157], [7.927, 3.803, 6.703], [6.68, 2.687, 12.958], [8.487, 1.21, 6.9], [0.267, 4.5, 10.411], [2.192, 0.789, 9.994], [0.017, 8.71, 9.075], [10.338, 4.134, 11.926], [3.513, 2.834, 6.109], [5.221, 2.646, 12.201], [10.182, 3.226, 13.246], [0.571, 7.324, 5.664], [4.574, 1.642, 6.482], [4.758, 7.742, 8.503], [4.301, 5.547, 11.986], [10.451, 0.969, 10.708], [6.132, 0.113, 9.842], [6.032, 7.585, 16.311], [0.358, 5.767, 6.103], [0.981, 3.233, 9.736], [0.792, 9.02, 10.456], [5.62, 6.753, 7.566], [9.351, 6.058, 8.629], [1.421, 5.631, 10.12], [9.326, 4.89, 9.745], [4.083, 9.208, 6.088], [3.958, 5.338, 10.431], [0.616, 5.519, 16.451], [9.804, 0.37, 7.322], [9.611, 7.423, 9.413], [4.896, 7.964, 5.364], [0.142, 5.61, 7.724], [4.504, 1.344, 8.087], [7.852, 1.424, 15.161], [2.946, 5.978, 12.873], [0.369, 1.413, 8.027], [4.37, 0.25, 5.664], [2.836, 5.648, 14.424], [9.456, 5.36, 5.368], [1.781, 10.314, 12.553], [3.315, 7.041, 8.669], [1.212, 10.45, 11.059], [4.66, 7.952, 15.527], [8.207, 6.273, 7.515], [3.06, 4.377, 6.423], [7.349, 2.369, 7.112], [6.53, 7.512, 18.354], [9.95, 5.094, 23.564], [6.453, 7.9, 23.619], [8.468, 9.91, 19.47], [1.203, 9.052, 23.188], [9.952, 10.343, 23.565], [8.2, 3.801, 23.193], [6.48, 4.815, 15.201], [1.202, 7.582, 21.798], [1.2, 5.057, 21.606], [2.95, 5.094, 23.559], [1.164, 3.236, 13.894], [1.224, 8.407, 17.768], [2.952, 1.218, 22.089], [8.955, 3.827, 14.198], [8.204, 9.05, 23.192], [6.448, 2.651, 23.62], [6.451, 1.214, 22.095], [1.201, 3.802, 23.188], [8.199, 2.33, 21.806], [8.418, 3.181, 18.377], [2.952, 6.468, 22.09], [8.028, 4.854, 19.326], [4.71, 10.307, 21.607], [6.635, 9.01, 19.76], [2.952, 7.904, 23.615], [4.707, 5.058, 21.608], [4.702, 3.801, 23.19], [5.964, 2.758, 16.358], [9.999, 1.038, 19.927], [9.913, 1.843, 17.966], [8.202, 7.581, 21.804], [8.246, 8.462, 17.857], [2.819, 8.948, 19.699], [8.201, 5.054, 21.609], [1.058, 9.925, 19.449], [2.883, 7.439, 18.32], [1.855, 2.57, 15.586], [4.704, 7.582, 21.801], [9.949, 1.215, 22.092], [10.022, 8.8, 20.02], [3.324, 3.01, 17.131], [9.752, 9.483, 15.108], [7.556, 5.808, 17.609], [8.201, 10.305, 21.61], [3.627, 10.3, 13.234], [6.451, 5.092, 23.567], [0.876, 3.155, 18.954], [3.491, 8.711, 16.388], [1.905, 0.816, 17.764], [1.2, 10.307, 21.606], [4.75, 4.353, 16.344], [9.955, 7.903, 23.616], [4.739, 9.981, 19.603], [4.705, 9.052, 23.19], [1.199, 2.33, 21.798], [9.942, 8.55, 16.803], [6.447, 6.174, 19.946], [6.246, 1.046, 19.966], [9.974, 5.469, 19.716], [6.453, 6.465, 22.093], [4.702, 2.332, 21.8], [9.951, 6.466, 22.091], [6.452, 10.342, 23.568], [2.953, 10.344, 23.558], [6.005, 3.739, 19.176], [2.95, 2.654, 23.614], [4.822, 0.517, 17.805], [6.459, 1.941, 18.155], [3.075, 0.993, 20.009], [9.952, 2.653, 23.617], [8.027, 0.811, 17.952], [10.11, 10.261, 17.909], [4.476, 5.651, 17.916], [10.533, 1.551, 15.956], [4.912, 8.791, 14.174], [4.609, 4.847, 19.656], [1.234, 4.861, 19.568], [7.536, 6.263, 15.698], [9.441, 0.735, 14.705], [3.33, 0.082, 16.746], [3.163, 3.798, 19.752], [3.273, 4.157, 14.953], [6.553, 7.774, 13.091], [2.655, 2.289, 18.75], [2.909, 0.788, 15.128], [2.856, 6.219, 19.969], [6.902, 9.066, 11.901], [1.536, 5.767, 17.836], [4.39, 1.53, 12.997], [9.813, 6.484, 16.426], [4.717, 8.239, 18.5], [7.82, 7.274, 14.26], [7.301, 3.107, 14.584]]}, "run_times": ["melt and quench of 2 cells with the learned potential PET-MAD, 64 runs (166 atoms): 3,446 to 5,649 s each on 4 vCPUs (AMD EPYC).", "r²SCAN relaxation, 128 runs (166 atoms): 92 to 744 s each on 16 vCPUs (AMD EPYC, Intel Xeon).", "HSE06 single point, 4 runs (166 atoms): 446 to 1,304 s each on 16 vCPUs (AMD EPYC, Intel Xeon)."]}